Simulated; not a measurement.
{"material": "amorphous Y₀.₇Hf₀.₃O₁.₆₅ on InGaAs₂", "family": "amorphous insulators on silicon, germanium and other cubic channels", "design": {"channel": "InGaAs2", "host": "Y", "guest": "Hf", "share": 0.3, "nitrogen": 0}, "what": "one periodic stack of amorphous Y₀.₇Hf₀.₃O₁.₆₅ and InGaAs₂(001), with two interfaces", "formula": "Ga24Hf15In24Y36As40O96", "method": "A stack is periodic, with two abrupt interfaces on InGaAs₂(001), and has no native oxide, interlayer, hydrogen or fixed charge. Both of the channel's faces end in Ga and In. The insulator has just enough extra anions to take the electrons of the faces' cut bonds. The channel is an unstrained, ordered cell of eight atoms, and not a random alloy. The insulator was melted and quenched between the faces by the learned potential PET-MAD, with every mass set to 25 u, under restraints that keep the channel whole, its back bonds free of anions, the anions apart and the film unpolarised. Then r²SCAN relaxed it for up to about eight steps at one k-point, with the channel's inner planes held, and lined up the two sides by the potentials at their atoms. The insulator's edges are medians over 6 cells of the glass alone, which PET-MAD quenched and r²SCAN relaxed. They are from PBE0 with 1/ε∞ of exact exchange, in one snapshot of PET-MAD's zero-point and 300 K vibrations. The channel's edges are HSE06's at r²SCAN's lattice, with the valence edge raised as spin–orbit coupling raises r²SCAN's. The code is our DFT code, but for the channel's lattice and spin–orbit shift and the glass's ε∞, which are VASP's.", "check_against_measurements": {"summary": "This method failed its check, against internal photoemission from one group on 12 channels and photoemission from seven groups on silicon. Between channels, a change in the insulator's conduction edge over the channel's valence edge was 0.68 eV off (root mean square), where 0.5 was allowed and predicting no change gives 0.70. A change of insulator was 0.69 eV off for electrons, against 0.64, and 0.87 for holes, against 0.92. Without silica, both were about twice as far off as predicting no change. Against internal photoemission, the conduction edges of insulators other than silica lay 0.5 eV too low on silicon, on average, and 0.5 eV too high on germanium. Barriers for holes were 0.7 eV too high on average, and Al₂O₃'s and HfO₂'s on silicon 0.9 to 2.3 eV too high. Nine of the alloy channels weren't compared, SiGe among them. The channel's gap, which the barrier for electrons subtracts, is unchecked, as are the density, the permittivity and the bonds.", "properties": {}}, "caveats": ["The potential feels no long-range field, and it sets where the ions near the interface end up, and so the interface's dipole. Melting eight pairs again in r²SCAN moved their mean barriers by up to 0.7 eV, and the standard errors leave that out.", "A stack has a gap if r²SCAN gives it over 0.3 eV at its one k-point. The others are averaged in, and the mean is unsound if they are the majority.", "By our own rule, a cell is partly crystallised if its cations' strongest Bragg peak is over half a perfect crystal's. Glassy ones have 0.15 to 0.4 of it, and some lie between.", "The hybrid's gaps of these glasses can miss those of real films by about 2 eV either way. Silica's is 9.9 eV against a measured 8.9 (Afanas'ev and Stesmans, 2000)."], "this_stack": {"electron_barrier_ev": 2.763, "hole_barrier_ev": 2.61, "r2scan_gap_at_one_k_point_ev": 1.474}, "mean_of_all_stacks": {"electron_barrier_ev": 2.789, "hole_barrier_ev": 2.582, "percent_with_a_gap": 100.0}, "partly_crystallised": false, "strongest_bragg_peak_of_the_cations": 0.331, "mean_atom_of_the_channel_faces": {"bonds_to_insulator_anions": 2.125, "bonds_to_insulator_cations": 0.0, "bonds_along_the_face": 0.0, "share_with_under_four_bonds": 0.0}, "largest_force_left_ev_angstrom": 0.031, "quench_ps": 13.8, "structure_from_learned_potential": {"lattice_angstrom": [[11.782, 0.0, 0.0], [0.0, 11.782, 0.0], [0.0, 0.0, 31.839]], "sites_fractional": [["Ga", 0.0182, 0.9891, 0.4523], ["In", 0.2868, 0.2953, 0.4789], ["Ga", 0.9971, 0.514, 0.4659], ["In", 0.2255, 0.7249, 0.4681], ["Ga", 0.4977, 0.0391, 0.4659], ["In", 0.712, 0.2369, 0.4646], ["Ga", 0.5005, 0.5161, 0.4633], ["In", 0.7881, 0.7823, 0.464], ["As", 0.1191, 0.3769, 0.4248], ["As", 0.3765, 0.1479, 0.4188], ["As", 0.1266, 0.8579, 0.41], ["As", 0.379, 0.6288, 0.4174], ["As", 0.614, 0.3835, 0.4153], ["As", 0.8831, 0.1307, 0.4221], ["As", 0.6142, 0.8858, 0.4254], ["As", 0.8823, 0.628, 0.4157], ["Ga", 0.0026, 0.2551, 0.3739], ["In", 0.2554, 0.006, 0.3713], ["Ga", 0.9999, 0.746, 0.3676], ["In", 0.2463, 0.4964, 0.3717], ["Ga", 0.5003, 0.2544, 0.3701], ["In", 0.7513, 0.003, 0.3724], ["Ga", 0.5002, 0.7524, 0.3722], ["In", 0.7513, 0.5004, 0.3691], ["As", 0.1151, 0.125, 0.3238], ["As", 0.385, 0.375, 0.3238], ["As", 0.1151, 0.625, 0.3238], ["As", 0.385, 0.875, 0.3238], ["As", 0.6151, 0.125, 0.3238], ["As", 0.885, 0.375, 0.3238], ["As", 0.6151, 0.625, 0.3238], ["As", 0.885, 0.875, 0.3238], ["Ga", 0.0, 0.0, 0.2775], ["In", 0.25, 0.25, 0.2775], ["Ga", 0.0, 0.5, 0.2775], ["In", 0.25, 0.75, 0.2775], ["Ga", 0.5, 0.0, 0.2775], ["In", 0.75, 0.25, 0.2775], ["Ga", 0.5, 0.5, 0.2775], ["In", 0.75, 0.75, 0.2775], ["As", 0.1151, 0.375, 0.2313], ["As", 0.385, 0.125, 0.2313], ["As", 0.1151, 0.875, 0.2313], ["As", 0.385, 0.625, 0.2313], ["As", 0.6151, 0.375, 0.2313], ["As", 0.885, 0.125, 0.2313], ["As", 0.6151, 0.875, 0.2313], ["As", 0.885, 0.625, 0.2313], ["Ga", 0.0, 0.25, 0.185], ["In", 0.25, 0.0, 0.185], ["Ga", 0.0, 0.75, 0.185], ["In", 0.25, 0.5, 0.185], ["Ga", 0.5, 0.25, 0.185], ["In", 0.75, 0.0, 0.185], ["Ga", 0.5, 0.75, 0.185], ["In", 0.75, 0.5, 0.185], ["As", 0.1151, 0.125, 0.1388], ["As", 0.385, 0.375, 0.1388], ["As", 0.1151, 0.625, 0.1388], ["As", 0.385, 0.875, 0.1388], ["As", 0.6151, 0.125, 0.1388], ["As", 0.885, 0.375, 0.1388], ["As", 0.6151, 0.625, 0.1388], ["As", 0.885, 0.875, 0.1388], ["Ga", 0.9995, 0.0004, 0.0915], ["In", 0.2528, 0.2471, 0.0918], ["Ga", 0.0045, 0.5043, 0.0916], ["In", 0.251, 0.7501, 0.093], ["Ga", 0.5065, 0.9965, 0.0915], ["In", 0.756, 0.2423, 0.093], ["Ga", 0.5029, 0.4997, 0.094], ["In", 0.7508, 0.7524, 0.0903], ["As", 0.1243, 0.3787, 0.0457], ["As", 0.3954, 0.1256, 0.0461], ["As", 0.1359, 0.8912, 0.045], ["As", 0.3893, 0.6231, 0.0478], ["As", 0.6302, 0.3843, 0.0491], ["As", 0.873, 0.1085, 0.0433], ["As", 0.6217, 0.8789, 0.0399], ["As", 0.9025, 0.6428, 0.0447], ["Ga", 0.9861, 0.2546, 0.0093], ["In", 0.3008, 0.9807, 0.9946], ["Ga", 0.049, 0.7547, 0.9971], ["In", 0.2477, 0.5209, 0.9975], ["Ga", 0.5205, 0.2551, 0.0064], ["In", 0.7243, 0.0161, 0.9807], ["Ga", 0.4904, 0.752, 0.9998], ["In", 0.7912, 0.4844, 0.0065], ["O", 0.4836, 0.7795, 0.8333], ["Y", 0.8617, 0.4175, 0.7619], ["O", 0.8707, 0.3011, 0.8713], ["Y", 0.0852, 0.5142, 0.8343], ["O", 0.7087, 0.9223, 0.7409], ["O", 0.3406, 0.7075, 0.5185], ["O", 0.4629, 0.4513, 0.7661], ["O", 0.1976, 0.2163, 0.8012], ["Y", 0.0538, 0.0362, 0.7075], ["O", 0.946, 0.8645, 0.5807], ["Y", 0.8116, 0.8728, 0.6854], ["Y", 0.5257, 0.2055, 0.9151], ["Y", 0.198, 0.2262, 0.5805], ["O", 0.7213, 0.4714, 0.8171], ["O", 0.4576, 0.3866, 0.6502], ["O", 0.8652, 0.1265, 0.5772], ["O", 0.2429, 0.9475, 0.7081], ["O", 0.6405, 0.6317, 0.8752], ["O", 0.0686, 0.1867, 0.9677], ["O", 0.1496, 0.0533, 0.4732], ["Y", 0.2976, 0.0692, 0.7606], ["Y", 0.1719, 0.6223, 0.6619], ["Y", 0.1006, 0.4915, 0.5579], ["Y", 0.1966, 0.2583, 0.9243], ["O", 0.3665, 0.6012, 0.6849], ["O", 0.5948, 0.1932, 0.5914], ["O", 0.7428, 0.7657, 0.6312], ["O", 0.666, 0.9715, 0.6553], ["Y", 0.5946, 0.297, 0.7487], ["Hf", 0.5565, 0.0942, 0.8251], ["O", 0.195, 0.6698, 0.8492], ["O", 0.4298, 0.1774, 0.7246], ["Hf", 0.9933, 0.773, 0.5307], ["O", 0.1115, 0.072, 0.5589], ["O", 0.712, 0.3498, 0.5196], ["O", 0.5858, 0.615, 0.4983], ["Y", 0.9251, 0.4271, 0.9168], ["Y", 0.4927, 0.8495, 0.9032], ["Y", 0.362, 0.3247, 0.8256], ["Y", 0.4962, 0.4992, 0.9226], ["O", 0.4278, 0.4807, 0.8601], ["O", 0.621, 0.3613, 0.8989], ["O", 0.1026, 0.3886, 0.8906], ["O", 0.8561, 0.0196, 0.9321], ["O", 0.0644, 0.6736, 0.5773], ["O", 0.6565, 0.68, 0.7765], ["O", 0.8197, 0.6767, 0.7055], ["Y", 0.0461, 0.0226, 0.9367], ["Y", 0.2547, 0.745, 0.5772], ["Y", 0.5382, 0.3155, 0.5431], ["Y", 0.6583, 0.3954, 0.6454], ["O", 0.4771, 0.0273, 0.8838], ["Y", 0.7286, 0.7089, 0.9265], ["O", 0.8157, 0.8043, 0.8719], ["O", 0.0712, 0.8342, 0.9461], ["O", 0.1608, 0.2876, 0.6437], ["O", 0.7735, 0.2643, 0.7856], ["Hf", 0.237, 0.0017, 0.5218], ["O", 0.0136, 0.3651, 0.7982], ["O", 0.3932, 0.1197, 0.8152], ["Hf", 0.3164, 0.5307, 0.7453], ["Y", 0.8105, 0.6384, 0.8338], ["O", 0.9338, 0.4593, 0.5162], ["O", 0.1108, 0.1207, 0.8822], ["O", 0.0315, 0.3282, 0.5825], ["O", 0.0863, 0.627, 0.4943], ["O", 0.4598, 0.9243, 0.7544], ["O", 0.3404, 0.1263, 0.6252], ["O", 0.4352, 0.3952, 0.4921], ["O", 0.3103, 0.842, 0.8845], ["O", 0.5514, 0.2733, 0.82], ["Y", 0.7418, 0.1312, 0.6329], ["O", 0.3911, 0.8435, 0.9682], ["Y", 0.8992, 0.6576, 0.6226], ["O", 0.9833, 0.1409, 0.7611], ["O", 0.1154, 0.0234, 0.6401], ["O", 0.9935, 0.3646, 0.713], ["O", 0.8407, 0.3018, 0.6351], ["O", 0.0329, 0.5117, 0.6346], ["Hf", 0.5936, 0.842, 0.7784], ["O", 0.416, 0.9516, 0.5052], ["O", 0.7013, 0.4478, 0.7187], ["O", 0.6744, 0.1401, 0.8696], ["Hf", 0.7758, 0.9688, 0.878], ["O", 0.1729, 0.6434, 0.731], ["O", 0.2295, 0.4447, 0.7921], ["O", 0.2457, 0.0518, 0.9397], ["O", 0.794, 0.5486, 0.9467], ["O", 0.1205, 0.6296, 0.9754], ["O", 0.2477, 0.9285, 0.8081], ["O", 0.4766, 0.7088, 0.5973], ["O", 0.2551, 0.7887, 0.6457], ["Hf", 0.0074, 0.3543, 0.6498], ["O", 0.5617, 0.4662, 0.5812], ["O", 0.8983, 0.3593, 0.9819], ["Y", 0.006, 0.1988, 0.8328], ["Y", 0.5368, 0.5755, 0.8195], ["Y", 0.3293, 0.2667, 0.6759], ["Hf", 0.7139, 0.3169, 0.8483], ["Y", 0.5035, 0.7731, 0.5279], ["O", 0.3741, 0.6843, 0.772], ["O", 0.8334, 0.6993, 0.523], ["O", 0.9323, 0.8837, 0.4841], ["O", 0.6232, 0.1107, 0.7672], ["O", 0.6064, 0.1494, 0.9738], ["O", 0.6001, 0.5712, 0.6573], ["O", 0.9392, 0.5673, 0.8728], ["O", 0.2408, 0.4031, 0.7129], ["Y", 0.3726, 0.7898, 0.7084], ["Y", 0.4684, 0.0555, 0.5742], ["O", 0.4498, 0.3324, 0.9623], ["O", 0.8816, 0.0468, 0.8372], ["O", 0.5819, 0.1451, 0.4968], ["O", 0.6474, 0.2162, 0.6852], ["O", 0.3465, 0.2345, 0.8865], ["Y", 0.9984, 0.7168, 0.7363], ["Y", 0.8624, 0.3125, 0.5634], ["O", 0.9377, 0.5926, 0.7845], ["O", 0.5664, 0.7643, 0.7023], ["O", 0.3082, 0.931, 0.5799], ["O", 0.2767, 0.563, 0.603], ["O", 0.1868, 0.175, 0.7185], ["O", 0.8034, 0.5008, 0.5956], ["Hf", 0.6658, 0.622, 0.7124], ["Hf", 0.3084, 0.7795, 0.8231], ["Y", 0.2896, 0.0426, 0.8684], ["O", 0.5738, 0.9019, 0.5745], ["O", 0.6638, 0.9019, 0.9272], ["Hf", 0.4429, 0.5457, 0.6262], ["O", 0.0126, 0.7277, 0.6688], ["Hf", 0.9834, 0.0186, 0.5984], ["O", 0.553, 0.6821, 0.9524], ["Hf", 0.5828, 0.8234, 0.6305], ["Y", 0.2085, 0.7092, 0.9187], ["Y", 0.8158, 0.0659, 0.7743], ["O", 0.2161, 0.3634, 0.5336], ["Hf", 0.1322, 0.3122, 0.753], ["O", 0.1546, 0.8434, 0.522], ["Hf", 0.2757, 0.9664, 0.6436], ["Y", 0.7316, 0.5399, 0.5357], ["O", 0.4463, 0.923, 0.6592], ["O", 0.3332, 0.1537, 0.5347], ["Y", 0.5559, 0.0419, 0.7064], ["O", 0.949, 0.8985, 0.7351], ["O", 0.3211, 0.5643, 0.9397], ["O", 0.8999, 0.0295, 0.6579], ["O", 0.6556, 0.9426, 0.8253]]}, "structure_after_r2scan": {"lattice_angstrom": [[11.782, 0.0, 0.0], [0.0, 11.782, 0.0], [0.0, 0.0, 31.839]], "sites_fractional": [["Ga", 0.0185, 0.9894, 0.4534], ["In", 0.2667, 0.2917, 0.474], ["Ga", 0.9982, 0.5128, 0.4579], ["In", 0.2241, 0.7188, 0.4665], ["Ga", 0.4848, 0.0215, 0.4655], ["In", 0.7014, 0.2203, 0.4627], ["Ga", 0.4924, 0.5008, 0.4627], ["In", 0.7877, 0.788, 0.4606], ["As", 0.1162, 0.3758, 0.4191], ["As", 0.3705, 0.1425, 0.419], ["As", 0.1249, 0.8572, 0.4103], ["As", 0.3801, 0.6258, 0.4168], ["As", 0.6119, 0.3757, 0.4148], ["As", 0.8821, 0.1291, 0.4222], ["As", 0.6101, 0.881, 0.4234], ["As", 0.8777, 0.6311, 0.4123], ["Ga", 0.9987, 0.2511, 0.3719], ["In", 0.2528, 0.0032, 0.3711], ["Ga", 0.0, 0.7474, 0.3668], ["In", 0.2485, 0.498, 0.3701], ["Ga", 0.4957, 0.2496, 0.3703], ["In", 0.7505, 0.0017, 0.3723], ["Ga", 0.4999, 0.7496, 0.3717], ["In", 0.7472, 0.4966, 0.3687], ["As", 0.1151, 0.125, 0.3238], ["As", 0.385, 0.375, 0.3238], ["As", 0.1151, 0.625, 0.3238], ["As", 0.385, 0.875, 0.3238], ["As", 0.6151, 0.125, 0.3238], ["As", 0.885, 0.375, 0.3238], ["As", 0.6151, 0.625, 0.3238], ["As", 0.885, 0.875, 0.3238], ["Ga", 0.0, 0.0, 0.2775], ["In", 0.25, 0.25, 0.2775], ["Ga", 0.0, 0.5, 0.2775], ["In", 0.25, 0.75, 0.2775], ["Ga", 0.5, 0.0, 0.2775], ["In", 0.75, 0.25, 0.2775], ["Ga", 0.5, 0.5, 0.2775], ["In", 0.75, 0.75, 0.2775], ["As", 0.1151, 0.375, 0.2313], ["As", 0.385, 0.125, 0.2313], ["As", 0.1151, 0.875, 0.2313], ["As", 0.385, 0.625, 0.2313], ["As", 0.6151, 0.375, 0.2313], ["As", 0.885, 0.125, 0.2313], ["As", 0.6151, 0.875, 0.2313], ["As", 0.885, 0.625, 0.2313], ["Ga", 0.0, 0.25, 0.185], ["In", 0.25, 0.0, 0.185], ["Ga", 0.0, 0.75, 0.185], ["In", 0.25, 0.5, 0.185], ["Ga", 0.5, 0.25, 0.185], ["In", 0.75, 0.0, 0.185], ["Ga", 0.5, 0.75, 0.185], ["In", 0.75, 0.5, 0.185], ["As", 0.1151, 0.125, 0.1388], ["As", 0.385, 0.375, 0.1388], ["As", 0.1151, 0.625, 0.1388], ["As", 0.385, 0.875, 0.1388], ["As", 0.6151, 0.125, 0.1388], ["As", 0.885, 0.375, 0.1388], ["As", 0.6151, 0.625, 0.1388], ["As", 0.885, 0.875, 0.1388], ["Ga", 0.9952, 0.0032, 0.0916], ["In", 0.25, 0.2485, 0.0918], ["Ga", 0.0037, 0.5026, 0.0917], ["In", 0.2488, 0.7516, 0.0926], ["Ga", 0.503, 0.9973, 0.0909], ["In", 0.7533, 0.243, 0.0929], ["Ga", 0.5009, 0.4996, 0.094], ["In", 0.7478, 0.7542, 0.0907], ["As", 0.1166, 0.3735, 0.0451], ["As", 0.3857, 0.1214, 0.0459], ["As", 0.1248, 0.8877, 0.0455], ["As", 0.382, 0.6179, 0.0481], ["As", 0.6199, 0.3782, 0.0491], ["As", 0.8607, 0.1009, 0.0438], ["As", 0.6129, 0.8732, 0.0399], ["As", 0.8945, 0.6377, 0.0463], ["Ga", 0.972, 0.2495, 0.011], ["In", 0.2841, 0.9769, 0.9949], ["Ga", 0.0332, 0.7466, 0.9999], ["In", 0.2407, 0.5143, 0.998], ["Ga", 0.5096, 0.2492, 0.0056], ["In", 0.6996, 0.0035, 0.9777], ["Ga", 0.4778, 0.7472, 0.9997], ["In", 0.7799, 0.4808, 0.0085], ["O", 0.4487, 0.7546, 0.833], ["Y", 0.823, 0.393, 0.76], ["O", 0.8367, 0.2775, 0.8704], ["Y", 0.0446, 0.4932, 0.8328], ["O", 0.673, 0.8949, 0.7407], ["O", 0.3314, 0.6833, 0.5177], ["O", 0.4191, 0.4223, 0.7682], ["O", 0.1586, 0.1914, 0.8021], ["Y", 0.0217, 0.0082, 0.7074], ["O", 0.9321, 0.8418, 0.578], ["Y", 0.7819, 0.8425, 0.6846], ["Y", 0.4941, 0.1937, 0.9147], ["Y", 0.1765, 0.2077, 0.58], ["O", 0.6865, 0.4484, 0.8151], ["O", 0.4211, 0.3615, 0.6621], ["O", 0.8446, 0.1051, 0.5786], ["O", 0.2142, 0.9196, 0.7083], ["O", 0.6076, 0.6066, 0.8743], ["O", 0.0447, 0.1738, 0.9688], ["O", 0.1468, 0.0535, 0.4764], ["Y", 0.2659, 0.0422, 0.7612], ["Y", 0.1355, 0.6033, 0.6595], ["Y", 0.0758, 0.4694, 0.5542], ["Y", 0.1595, 0.2449, 0.9223], ["O", 0.3288, 0.5745, 0.686], ["O", 0.5768, 0.176, 0.5949], ["O", 0.7158, 0.7391, 0.6294], ["O", 0.6381, 0.946, 0.6542], ["Y", 0.5527, 0.2693, 0.749], ["Hf", 0.5209, 0.0727, 0.8267], ["O", 0.1566, 0.6487, 0.8488], ["O", 0.3978, 0.149, 0.7257], ["Hf", 0.9911, 0.7602, 0.5265], ["O", 0.0964, 0.0503, 0.5602], ["O", 0.6927, 0.3282, 0.5176], ["O", 0.5803, 0.595, 0.4978], ["Y", 0.8842, 0.4072, 0.9156], ["Y", 0.4624, 0.8321, 0.9038], ["Y", 0.3253, 0.3056, 0.825], ["Y", 0.4755, 0.4878, 0.9211], ["O", 0.3964, 0.4577, 0.8603], ["O", 0.5952, 0.345, 0.8974], ["O", 0.0629, 0.3754, 0.8905], ["O", 0.8303, 0.0025, 0.9303], ["O", 0.0505, 0.654, 0.5736], ["O", 0.613, 0.6568, 0.7741], ["O", 0.7807, 0.6507, 0.7086], ["Y", 0.0192, 0.007, 0.9398], ["Y", 0.2453, 0.7185, 0.5766], ["Y", 0.5124, 0.2831, 0.5394], ["Y", 0.6035, 0.3479, 0.6464], ["O", 0.4428, 0.0104, 0.8851], ["Y", 0.702, 0.6911, 0.9236], ["O", 0.782, 0.7846, 0.8684], ["O", 0.0415, 0.8184, 0.9473], ["O", 0.1252, 0.2631, 0.6428], ["O", 0.7369, 0.2392, 0.7845], ["Hf", 0.2349, 0.986, 0.523], ["O", 0.9727, 0.3405, 0.7976], ["O", 0.3579, 0.0976, 0.8158], ["Hf", 0.2741, 0.5043, 0.7452], ["Y", 0.7731, 0.6161, 0.831], ["O", 0.9288, 0.4456, 0.5041], ["O", 0.076, 0.1032, 0.8835], ["O", 0.0046, 0.3105, 0.5795], ["O", 0.081, 0.6208, 0.4897], ["O", 0.4282, 0.8939, 0.7534], ["O", 0.3078, 0.104, 0.6295], ["O", 0.4204, 0.3802, 0.4892], ["O", 0.2784, 0.8181, 0.8859], ["O", 0.516, 0.2504, 0.821], ["Y", 0.724, 0.1045, 0.6344], ["O", 0.3833, 0.8457, 0.9702], ["Y", 0.8751, 0.6441, 0.6125], ["O", 0.9491, 0.1222, 0.7588], ["O", 0.0866, 0.9988, 0.6413], ["O", 0.9554, 0.3405, 0.711], ["O", 0.806, 0.2879, 0.6331], ["O", 0.999, 0.493, 0.6328], ["Hf", 0.5596, 0.8195, 0.781], ["O", 0.3968, 0.926, 0.4995], ["O", 0.6573, 0.4198, 0.7203], ["O", 0.6425, 0.1195, 0.8697], ["Hf", 0.7447, 0.9495, 0.8767], ["O", 0.131, 0.614, 0.7286], ["O", 0.1892, 0.4225, 0.7933], ["O", 0.2166, 0.0352, 0.9399], ["O", 0.7618, 0.5335, 0.9479], ["O", 0.1102, 0.6231, 0.9803], ["O", 0.2158, 0.9056, 0.8094], ["O", 0.4442, 0.68, 0.5986], ["O", 0.227, 0.7645, 0.6452], ["Hf", 0.9747, 0.336, 0.6481], ["O", 0.4989, 0.4122, 0.5871], ["O", 0.8863, 0.3559, 0.9832], ["Y", 0.9693, 0.1749, 0.833], ["Y", 0.5007, 0.5489, 0.8177], ["Y", 0.2891, 0.2391, 0.6793], ["Hf", 0.6812, 0.2942, 0.8465], ["Y", 0.4923, 0.7504, 0.5266], ["O", 0.3306, 0.6592, 0.772], ["O", 0.8314, 0.6919, 0.5161], ["O", 0.9293, 0.8834, 0.4835], ["O", 0.5871, 0.0832, 0.7687], ["O", 0.5866, 0.1404, 0.9718], ["O", 0.5734, 0.5361, 0.6538], ["O", 0.8967, 0.5481, 0.8722], ["O", 0.1979, 0.3742, 0.7145], ["Y", 0.3408, 0.7614, 0.708], ["Y", 0.4482, 0.0324, 0.5878], ["O", 0.4346, 0.3262, 0.9627], ["O", 0.8471, 0.0253, 0.8341], ["O", 0.5739, 0.1268, 0.4937], ["O", 0.6202, 0.1823, 0.6871], ["O", 0.3131, 0.2176, 0.8871], ["Y", 0.9604, 0.6888, 0.7347], ["Y", 0.8321, 0.291, 0.5636], ["O", 0.9037, 0.5664, 0.7839], ["O", 0.5293, 0.7327, 0.6949], ["O", 0.2889, 0.9091, 0.581], ["O", 0.2457, 0.5355, 0.6029], ["O", 0.1528, 0.1459, 0.7195], ["O", 0.8027, 0.4905, 0.578], ["Hf", 0.6288, 0.5914, 0.7099], ["Hf", 0.2738, 0.7559, 0.8242], ["Y", 0.2558, 0.0235, 0.8695], ["O", 0.5457, 0.8749, 0.5746], ["O", 0.6374, 0.8851, 0.926], ["Hf", 0.4097, 0.5142, 0.6274], ["O", 0.9706, 0.7081, 0.6663], ["Hf", 0.9639, 0.9958, 0.597], ["O", 0.5294, 0.6733, 0.9514], ["Hf", 0.5541, 0.7926, 0.6305], ["Y", 0.1721, 0.6877, 0.9179], ["Y", 0.7813, 0.0453, 0.7717], ["O", 0.1955, 0.3398, 0.5308], ["Hf", 0.0894, 0.2822, 0.7532], ["O", 0.1511, 0.8289, 0.5198], ["Hf", 0.2449, 0.9411, 0.6443], ["Y", 0.7524, 0.5206, 0.5161], ["O", 0.42, 0.9071, 0.6561], ["O", 0.3337, 0.13, 0.5423], ["Y", 0.5273, 0.0129, 0.7067], ["O", 0.9156, 0.8728, 0.7352], ["O", 0.2992, 0.5547, 0.9382], ["O", 0.8731, 0.0003, 0.6573], ["O", 0.6168, 0.919, 0.828]]}, "definitions": "The barrier for holes is the channel's valence edge less the insulator's, and that for electrons is the insulator's conduction edge less the channel's. By our own rule, the glass's valence edge passes over one filled level for every 20 anions, which in oxides usually puts it 0.2 to 0.7 eV under the highest, and with nitrogen can put it further. Its conduction edge passes over up to as many empty levels that are spread over fewer than ten atoms.", "run_times": ["r²SCAN and HSE06 on the channel's crystal in our DFT code (8 atoms): 279 s on 16 vCPUs (AMD EPYC).", "melt, quench and vibrations of the glass with PET-MAD, 6 runs (98 atoms): 1,055 to 2,148 s each on 4 vCPUs (AMD EPYC, Intel Xeon).", "r²SCAN relaxation of the glass in our DFT code, 6 runs (98 atoms): 150 to 453 s each on 16 vCPUs (AMD EPYC, Intel Xeon).", "levels of the glass in our DFT code, once with HSE06 and twice with dielectric-dependent PBE0, 6 runs (98 atoms): 297 to 705 s each on 16 vCPUs (AMD EPYC, Intel Xeon).", "melt and quench of the insulator on the channel with PET-MAD, 10 runs (235 atoms): 661 to 1,618 s each on 16 vCPUs (AMD EPYC, Intel Xeon).", "r²SCAN relaxation of the stack in our DFT code, 10 runs (235 atoms): 363 to 950 s each on 16 vCPUs (AMD EPYC, Intel Xeon)."]}